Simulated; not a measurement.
{"formula": "InGa2Sb3", "space_group": "Cc", "property": "large polarons", "method": {"name": "r²SCAN+rVV10, by Fröhlich's model and Feynman's solution of it, from the band masses, the Born charges and the vibrations at Γ, with the response to a field in r²SCAN", "program": "dft", "known_error": "In our tests on six simple semiconductors and halides, the electrons' coupling lay within 20% of the value that follows from measurements in five (listed by Devreese, arXiv:cond-mat/0004497) and was half of it in CuCl (whose measured phonon we took from memory), and holes, edges of d or f bands and compounds of Pb, Bi or Po weren't tested."}, "notes": ["Spin–orbit coupling is left out. Where an edge is made of the levels of In or Sb, other than s levels, it can change that carrier's mass severalfold, and the other values change with the mass.", "Masses are in electron masses, at the polar phonons' energy from each band edge, and α is the Fröhlich coupling. The model leaves out short-range forces, which can trap a carrier whatever its α.", "The remaining notes are on the crystal's structure and ground state.", "The ground state's two gaps alone don't show whether spin–orbit coupling has inverted the bands.", "With spin–orbit coupling a gap in r²SCAN+rVV10 is usually too narrow, unless the bands are inverted, so it needn't be nearer the real one than the gap without."], "caution": "Some of these results are doubtful; see the notes after them.", "structure": {"cell": {"a": 7.64, "b": 13.249, "c": 7.629, "beta": 109.3}, "sites": [["In", "4a", 0, 0.0855, 0], ["Ga", "4a", 0.0002, 0.4168, -0.0002], ["Ga", "4a", 0.4995, 0.246, 0.9993], ["Sb", "4a", 0.3652, 0.4079, 0.1119], ["Sb", "4a", 0.3684, 0.2412, 0.6294], ["Sb", "4a", 0.3898, 0.0817, 0.1312]], "relaxed_in": "r²SCAN+rVV10", "starting_structure": "a calculated one from the Alexandria database"}, "values": {"electron_frohlich_coupling": 0.018, "electron_polaron_binding_meV": 0.47, "electron_polaron_mass_m_e": 0.023, "hole_frohlich_coupling": 0.067, "hole_polaron_binding_meV": 1.7, "hole_polaron_mass_m_e": 0.28, "mean_longitudinal_polar_phonon_meV": 26}, "ground_state": {"method": "r²SCAN+rVV10", "program": "dft", "energy_above_hull_meV_per_atom": 7, "magnetic_order": "none"}, "notes_on_the_results": {"notes": ["ε∞ is 15.69 and ε₀ is 17.1, and 1/ε∞ − 1/ε₀, as a mean over directions, is 0.00539. The longitudinal polar modes that screen most lie between 23 and 28 meV.", "Electrons, at Γ: the conductivity mass is 0.023, and α uses ⟨√m⟩² = 0.021. Summed over the polar modes, α is 0.02, and with a mean phonon of 26 meV the length √(ħ/2mω) is 83.9 Å. The polaron is bound by 0.47 meV, and its mass is 0.023.", "Holes, at Γ: the conductivity mass is 0.28, and α uses ⟨√m⟩² = 0.29, over 3 bands. Summed over the polar modes, α is 0.07, and with a mean phonon of 26 meV the length √(ħ/2mω) is 22.6 Å. The polaron is bound by 1.7 meV, and its mass is 0.28. By direction and band, the masses run from about 0.020 to 1.7 or more, so one mass stands for them only roughly.", "Each band within 0.12 eV of an edge is calculated out to 0.4 Å⁻¹ from it, and interpolated smoothly between the calculated directions. The conductivity mass is from the carriers' mean squared speed in those bands, by Boltzmann's weights. Their kT is set to two fifths of the phonons' energy, so that a parabolic band's current would be carried at that energy.", "For the coupling and the range of masses, a band is taken as a parabola in each direction, which understates α and the polaron's mass where it flattens further out. Where it doesn't reach the phonons' energy, the parabola is fitted where it comes nearest to that, and is rough. In the coupling, a split-off band counts by its Boltzmann factor at 300 K, or is left out if it's over 0.04 eV away and flat in some direction. A polaron's mass is the conductivity mass times the factor that Feynman's whole solution gives for the ellipsoid that best fits its band.", "With so narrow a calculated gap, ε∞ and a light band's mass can be far off, and the polarons' values with them.", "Spin–orbit coupling more than halves the gap in r²SCAN+rVV10, so these values, which leave it out, may be far off.", "The remaining notes are on the crystal's structure and ground state.", "In r²SCAN+rVV10, a gap as narrow as this crystal's is often half the real one, or less."]}, "run_times": {"this_property": ["r²SCAN+rVV10 finite-difference Γ-point phonons with their ground state (12 atoms, 5×5×5 k-mesh): 7.5 min on 16 vCPUs (AMD EPYC).", "r²SCAN DFPT permittivity and Born charges with their ground state (12 atoms, 5×5×5 k-mesh, further k-points of its own for the field's response): 4.3 min on 16 vCPUs (AMD EPYC).", "r²SCAN+rVV10 single point with band energies (12 atoms, 4×4×4 k-mesh, bands at 105 k-points): 31 s on 16 vCPUs (AMD EPYC).", "r²SCAN+rVV10 single point with band energies (12 atoms, 4×4×4 k-mesh, bands at 169 k-points): 2.7 min on 4 vCPUs (Intel Xeon).", "Together these used 3.5 vCPU-hours."]}}